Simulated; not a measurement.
{"conductor": "Mo (bcc)", "space_group": "Im-3m (229)", "shape": "a free-standing (110) film", "atoms_in_the_bare_cut's_repeat": "Mo5", "cover_on_the_upper_face": "H", "nominal_thickness_nm_at_r²SCAN's_lattice": 1.12, "series": ["The (110) films of Mo (bcc), with H on the upper face", "Covers on the 1.12 nm (110) film of Mo (bcc)"], "about": "The ballistic conductance counts the channels that are open along the current, with the atoms at rest. It's the most that this perfect periodic structure could pass, with ideal contacts, and isn't a resistivity: a real line conducts far less once it's longer than a mean free path, and roughness can scatter its surface's states most.", "method": "Plane-wave PAW DFT in VASP, in r²SCAN, PBEsol and RPBE, at 450 eV, with the datasets H and Mo_pv, about 13 Å of vacuum and no dipole correction. The structure is r²SCAN's, and in PBEsol and RPBE it's scaled evenly to that method's own bulk volume, without being relaxed again. The self-consistent run, which gives the work function, has a Gaussian smearing of 0.06 eV, and k-points that span 60 Å or more. In its fixed potential we took the bands and their slopes at 1405 k-points in r²SCAN, on a mesh that is 3 times as fine near the Fermi level. Our own script then continued each level linearly across its cell of that mesh, found the chemical potential at 300 K, and averaged the number of open channels over the electrons' energies. The bulk's values are calculated likewise, along the same direction. The nominal thickness is that of a layer that holds the conductor's atoms at the bulk's mean volume for an atom. The adsorption energy is over the bare film and half of a molecule of H2, at 0 K and with no zero-point energy, so a negative one binds. 1 fΩ m² is 10⁻¹⁵ Ω m², and one quantum is 77.5 µS.", "structure_found_by": "It's a flat cut through the crystal. It keeps r²SCAN's bulk lattice along its plane, in the shortest repeat. PBEsol relaxed all its atoms, both as cut and from a shaken start with no symmetry. The shaken one ended no lower, to within 4 meV, so r²SCAN then relaxed the other. Longer repeats and other packings weren't searched, so it needn't be the lowest form, and a real film might reconstruct or break up. One H atom in each 2 of those repeats was then set on the upper face at 6 places in turn, and the whole film was shaken and relaxed in PBEsol. Those ended up to 0.00 eV apart, and r²SCAN relaxed the lowest, in any symmetry that it nearly had and that cost it no energy. Other coverages, other orders and starts beneath the face weren't tried. The cover has one atom in every 2 repeats of the bare film, or 7.1 per nm². It's perfectly ordered, so it changes the bands but scatters nothing. Its atoms lie 3.2 Å apart, in rows that are 4.5 Å apart and run at 55° to [1-1-1] and 0° to [001]. r²SCAN's relaxation has 0.1 eV of smearing, and k-points that span 40 Å or more. With those it also tried a start with parallel moments and one with mixed signs. No moment of 0.1 μB stayed that lowers the cell by 3 meV, so the final runs start with no spin.", "tests": "Our sums gave free electrons' exact conductance within 1% in one, two and three dimensions, but they can miscount at a node or a small gap, usually upwards, unless the mesh there is very fine. Several metals' bulk conductances are within about 1% of those that a second code, our DFT code, gave by another method, and CoSi's and CuAl2's within 3%. A finer mesh moved most tested bulks' by at most about 1%. In seven films, of Cu, Ru, Mo, NiAl, MoP, CoSi and NbAs, a cutoff of 600 eV, 5 Å more vacuum, denser k-points or a finer mesh for the bands moved r²SCAN's conductance by at most 1.1%, its excess energy by 0.4% and its work function by 0.03 eV (0.7%). ", "lab_check": "The conductance hasn't been checked against measurements. The work functions missed our check, on 24 clean faces of ten elements, in films of 1.5 nm or more, against Derry, Kern and Worth's recommended values (as arXiv:1902.07811 quotes them). On average r²SCAN's were 0.28 eV (5.9%) off, PBEsol's 0.20 eV (4.2%) and RPBE's 0.41 eV (8.7%), mostly too low, where our mark was 5%. Their changes between faces were 38 to 43% off, against a mark of 35%, though about 89% had the right sign.", "results": {"r²SCAN": {"ballistic_conductance_along": {"[1-1-1]": {"in_quanta_of_2e2_over_h_per_nm_of_width": 16.9, "per_area_of_the_cross_section_per_fOhm_m2": 1.17, "the_bulk's_per_fOhm_m2": 1.2, "over_the_bulk's": 0.974, "over_the_bare_film's": 0.886, "quanta_with_the_chemical_potential_shifted_by_eV": {"-0.2": 15.0, "-0.1": 15.3, "+0.1": 17.6, "+0.2": 19.5}, "conductivity_over_the_bulk's_if_all_states_had_one_lifetime": 0.677}, "[001]": {"in_quanta_of_2e2_over_h_per_nm_of_width": 16.1, "per_area_of_the_cross_section_per_fOhm_m2": 1.12, "the_bulk's_per_fOhm_m2": 1.23, "over_the_bulk's": 0.907, "over_the_bare_film's": 0.823, "quanta_with_the_chemical_potential_shifted_by_eV": {"-0.2": 15.2, "-0.1": 15.1, "+0.1": 16.5, "+0.2": 18.2}, "conductivity_over_the_bulk's_if_all_states_had_one_lifetime": 0.679}}, "density_of_states_at_the_chemical_potential_per_eV_and_atom_of_the_conductor": 0.768, "the_bulk's_density_of_states": 0.543, "mean_of_the_two_faces'_work_functions_eV": 4.55, "adsorption_energy_eV_per_atom": -0.8}, "PBEsol": {"lengths_scaled_by": 0.992, "ballistic_conductance_along": {"[1-1-1]": {"in_quanta_of_2e2_over_h_per_nm_of_width": 18.0, "per_area_of_the_cross_section_per_fOhm_m2": 1.26, "the_bulk's_per_fOhm_m2": 1.29, "over_the_bulk's": 0.977, "over_the_bare_film's": 0.89, "quanta_with_the_chemical_potential_shifted_by_eV": {"-0.2": 16.1, "-0.1": 16.6, "+0.1": 19.1, "+0.2": 20.4}, "conductivity_over_the_bulk's_if_all_states_had_one_lifetime": 0.678}, "[001]": {"in_quanta_of_2e2_over_h_per_nm_of_width": 17.4, "per_area_of_the_cross_section_per_fOhm_m2": 1.22, "the_bulk's_per_fOhm_m2": 1.31, "over_the_bulk's": 0.93, "over_the_bare_film's": 0.856, "quanta_with_the_chemical_potential_shifted_by_eV": {"-0.2": 16.0, "-0.1": 16.4, "+0.1": 18.0, "+0.2": 18.8}, "conductivity_over_the_bulk's_if_all_states_had_one_lifetime": 0.681}}, "density_of_states_at_the_chemical_potential_per_eV_and_atom_of_the_conductor": 0.83, "the_bulk's_density_of_states": 0.584, "mean_of_the_two_faces'_work_functions_eV": 4.65, "adsorption_energy_eV_per_atom": -0.88}, "RPBE": {"lengths_scaled_by": 1.0062, "ballistic_conductance_along": {"[1-1-1]": {"in_quanta_of_2e2_over_h_per_nm_of_width": 17.2, "per_area_of_the_cross_section_per_fOhm_m2": 1.19, "the_bulk's_per_fOhm_m2": 1.22, "over_the_bulk's": 0.974, "over_the_bare_film's": 0.886, "quanta_with_the_chemical_potential_shifted_by_eV": {"-0.2": 15.2, "-0.1": 15.6, "+0.1": 18.4, "+0.2": 20.0}, "conductivity_over_the_bulk's_if_all_states_had_one_lifetime": 0.673}, "[001]": {"in_quanta_of_2e2_over_h_per_nm_of_width": 16.5, "per_area_of_the_cross_section_per_fOhm_m2": 1.14, "the_bulk's_per_fOhm_m2": 1.25, "over_the_bulk's": 0.914, "over_the_bare_film's": 0.838, "quanta_with_the_chemical_potential_shifted_by_eV": {"-0.2": 15.4, "-0.1": 15.5, "+0.1": 17.1, "+0.2": 18.4}, "conductivity_over_the_bulk's_if_all_states_had_one_lifetime": 0.673}}, "density_of_states_at_the_chemical_potential_per_eV_and_atom_of_the_conductor": 0.853, "the_bulk's_density_of_states": 0.602, "mean_of_the_two_faces'_work_functions_eV": 4.39, "adsorption_energy_eV_per_atom": -0.6}}, "agreement_on_the_conductance_per_area": {"[1-1-1]": {"range_across_methods_as_percent_of_their_mean": 7, "it_is": "within 3% of the bulk's in at least one method"}, "[001]": {"range_across_methods_as_percent_of_their_mean": 9, "it_is": "below the bulk's in every method"}}, "inside_the_film": {"about": "In r²SCAN. The shares of the conductance along [1-1-1] weigh each state by its projections on the atoms' spheres, which favour d orbitals.", "layers": 5, "spacings_of_the_top_layers_in_the_bulk_and_here_A": [[2.23, 2.159], [2.23, 2.241], [2.23, 2.246]], "the_cover": {"atoms_per_nm2": 7.1, "height_over_the_conductor's_highest_atom_A": 1.05, "bonds_within_1.25_times_its_shortest_A": {"Mo": [1.95, 2.01, 2.01]}, "percent_of_the_conductance": 0.2}, "percent_of_the_conductance_by_layer_from_the_top": [["Mo2", 27.2], ["Mo2", 14.7], ["Mo2", 16.0], ["Mo2", 14.0], ["Mo2", 27.9]]}, "structure_in_r²SCAN": {"repeat_A": [[1.821, 2.5753, 0.0], [-3.642, 2.5753, 0.0]], "currents'_directions": {"[1-1-1]": [1.0, 0.0, 0.0], "[001]": [0.577, 0.816, 0.0]}, "atoms_A": [["Mo", 0.031, -0.044, 7.558], ["Mo", 0.943, 1.243, 9.671], ["Mo", 0.032, -0.045, 11.922], ["Mo", 0.952, 1.236, 14.151], ["Mo", 0.076, -0.076, 16.34], ["Mo", -0.877, 2.53, 7.546], ["Mo", 0.032, 3.818, 9.676], ["Mo", -0.877, 2.529, 11.917], ["Mo", 0.037, 3.815, 14.171], ["Mo", -0.878, 2.531, 16.3], ["H", 0.438, 1.6, 17.394]]}, "run_times": ["r²SCAN relaxation of a bulk crystal, in VASP, 2 runs (1 atoms): 13 to 24 s each on 16 vCPUs (AMD EPYC).", "r²SCAN bands of a bulk crystal, in VASP (1 atoms): 185 s on 16 vCPUs (AMD EPYC).", "PBEsol relaxation of a bulk crystal, in VASP, 2 runs (1 atoms): 6 to 12 s each on 16 vCPUs (AMD EPYC).", "PBEsol bands of a bulk crystal, in VASP (1 atoms): 104 s on 16 vCPUs (AMD EPYC).", "RPBE relaxation of a bulk crystal, in VASP, 2 runs (1 atoms): 9 to 10 s each on 16 vCPUs (AMD EPYC).", "RPBE bands of a bulk crystal, in VASP (1 atoms): 79 s on 16 vCPUs (AMD EPYC).", "PBEsol relaxation of a film, in VASP, 9 runs (5 to 11 atoms): 75 to 1,200 s each on 16 vCPUs (AMD EPYC).", "r²SCAN relaxation of a film, in VASP, 2 runs (5 to 11 atoms): 248 to 1,136 s each on 16 vCPUs (AMD EPYC).", "r²SCAN single point of a film, in VASP, 5 runs (5 to 11 atoms): 109 to 1,074 s each on 16 vCPUs (AMD EPYC, Intel Xeon).", "r²SCAN bands of a film, in VASP, 2 runs (5 to 11 atoms): 3,107 to 10,414 s each on 16 vCPUs (AMD EPYC, Intel Xeon).", "r²SCAN single point of a bulk crystal, in VASP (1 atoms): 61 s on 16 vCPUs (AMD EPYC).", "PBEsol bands of a film, in VASP, 2 runs (5 to 11 atoms): 1,406 to 6,610 s each on 16 vCPUs (AMD EPYC).", "PBEsol single point of a bulk crystal, in VASP (1 atoms): 27 s on 16 vCPUs (AMD EPYC).", "RPBE bands of a film, in VASP, 2 runs (5 to 11 atoms): 1,690 to 5,307 s each on 16 vCPUs (AMD EPYC).", "RPBE single point of a bulk crystal, in VASP (1 atoms): 32 s on 16 vCPUs (AMD EPYC).", "PBEsol relaxation of a film, in VASP, which ended unfinished (11 atoms): 1,751 s on 16 vCPUs (AMD EPYC).", "r²SCAN relaxation of a molecule, in VASP, 2 runs (2 atoms): 26 to 31 s each on 16 vCPUs (AMD EPYC).", "r²SCAN single point of a molecule, in VASP (2 atoms): 12 s on 16 vCPUs (AMD EPYC).", "PBEsol single point of a film, in VASP (5 atoms): 102 s on 16 vCPUs (AMD EPYC).", "PBEsol relaxation of a molecule, in VASP, 2 runs (2 atoms): 6 to 11 s each on 16 vCPUs (AMD EPYC, Intel Xeon).", "PBEsol single point of a molecule, in VASP (2 atoms): 7 s on 16 vCPUs (AMD EPYC).", "RPBE single point of a film, in VASP (5 atoms): 63 s on 16 vCPUs (AMD EPYC).", "RPBE relaxation of a molecule, in VASP, 2 runs (2 atoms): 6 to 25 s each on 16 vCPUs (AMD EPYC).", "RPBE single point of a molecule, in VASP (2 atoms): 8 s on 16 vCPUs (AMD EPYC)."]}